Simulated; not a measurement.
{"formula": "Tl3CuNb2Se12", "space_group": "P2_1/c", "property": "a calculation that gave no result", "of": "relaxed structure and ground state", "method": {"name": "r²SCAN", "program": "ABINIT 10.8.3", "in_general": "The crystal is relaxed with density functional theory in ABINIT, a plane-wave PAW code, using r²SCAN, a meta-GGA functional, with spin. DFT starts from a learned potential's guess (PET-MAD or PET-OMat) where that lies near the starting structure, and from the starting structure too where the guess goes far. A few collinear magnetic orders are tried wherever a moment survives, and the relaxation keeps the starting symmetry unless such an order lowers it. All this is at 0 K, for perfectly ordered crystals, without zero-point energy, spin–orbit coupling, a Hubbard U or long-range dispersion forces. ABINIT's PAW files are the JTH set, which was made with PBE."}, "notes": ["Its times may leave out other runs that it had begun."], "structure": {"relaxed_in": null, "starting_structure": "a measured one from the Crystallography Open Database", "before_relaxation": {"space_group": "P2_1/c", "cell": {"a": 9.575, "b": 13.172, "c": 16.83, "beta": 117.73}, "sites": [["Tl", "4e", 0.1076, 0.0904, 0.2336], ["Tl", "4e", 0.2391, 0.5797, 0.9969], ["Tl", "4e", 0.3253, 0.1179, 0.85], ["Cu", "4e", 0.1068, 0.1846, 0.4272], ["Nb", "4e", 0.2169, 0.7251, 0.2229], ["Nb", "4e", 0.4102, 0.222, 0.5837], ["Se", "4e", 0.0029, 0.6411, 0.6298], ["Se", "4e", 0.0041, 0.1147, 0.0177], ["Se", "4e", 0.0619, 0.7072, 0.8011], ["Se", "4e", 0.0881, 0.562, 0.1612], ["Se", "4e", 0.1307, 0.2258, 0.575], ["Se", "4e", 0.3333, 0.7203, 0.6204], ["Se", "4e", 0.3531, 0.6585, 0.3968], ["Se", "4e", 0.3597, 0.6012, 0.8231], ["Se", "4e", 0.3629, 0.1553, 0.4382], ["Se", "4e", 0.3916, 0.0844, 0.0617], ["Se", "4e", 0.3942, 0.0644, 0.6711], ["Se", "4e", 0.4973, 0.6792, 0.247]]}}, "notes_on_the_results": {"notes": ["The electrons did not reach self-consistency."]}, "run_times": {"this_calculation": ["The learned potential PET-MAD, first guess at the structure, which DFT may not use (72 atoms): 20 s on 4 vCPUs (Intel Xeon).", "ABINIT, r²SCAN single point, with its SCF unconverged (72 atoms, 4 k-points, spin-polarised, light settings): 3.4 h on 32 vCPUs (Intel Xeon).", "ABINIT, check of an input that wasn't run, unfinished, 2 runs: 1 to 3 s each on 16 vCPUs (AMD EPYC).", "ABINIT, r²SCAN single point (72 atoms, 4 k-points, spin-polarised, light settings): 98 min on 16 vCPUs (Intel Xeon).", "ABINIT, r²SCAN single point (72 atoms, 4 k-points, spin-polarised, light settings): 70 min on 32 vCPUs (AMD EPYC).", "The learned potential PET-OMat, finite-difference Hessian to precondition DFT's relaxation, 3 runs (72 atoms): 23 to 25 s each on 4 vCPUs, summing to 72 s.", "ABINIT, r²SCAN relaxation, 2 runs (72 atoms): 55 min (2 k-points, 5 steps) and 5.1 h (4 k-points, 9 steps) on 32 vCPUs.", "ABINIT, r²SCAN relaxation, with its SCF unconverged, 2 runs (72 atoms, 12 k-points): 2.6 to 3.1 h each on 32 vCPUs (AMD EPYC).", "Together these used 550 vCPU-hours."]}}